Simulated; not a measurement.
{"formula": "C4H5FO2", "space_group": "P2_1/c", "property": "effective masses", "method": {"name": "r²SCAN+rVV10 without spin–orbit coupling or phonons, as the bare bands' conductivity masses, averaged over each edge's carriers at 300 K", "program": "The DFT code and BoltzTraP2 26.3.1"}, "notes": ["A carrier's mass is the harmonic mean over directions.", "The distance to the next band is the least at one k-point, among the states within 0.1 eV of the edge.", "Coordinates of k are in the reciprocal axes of the conventional cell.", "The remaining notes are on the crystal's structure and ground state.", "In a crystal of molecules, the gap in r²SCAN+rVV10 was typically 35 to 45% narrower than by G₀W₀ in our tests."], "values": {"electron_mass_mₑ": 3.2, "electron_masses_by_direction_mₑ": {"along a": 1.7, "normal to the ab plane": 4.9, "along b": 6.4}, "electron_density_of_states_mass_mₑ": 3.2, "effective_density_of_conduction_states_at_300_K_per_cm3": 1.5e+20, "conduction_bottom_at": "zone-boundary point k = (0.5, 0, 0)", "distance_to_the_next_conduction_band_eV": 0.0, "hole_mass_mₑ": 7.6, "hole_masses_by_direction_mₑ": {"at 10° from the normal to the bc plane": 5.5, "along b": 6.8, "at 10° from c": 15}, "hole_density_of_states_mass_mₑ": 13, "effective_density_of_valence_states_at_300_K_per_cm3": 1.1e+21, "valence_top_at": "zone-boundary point k = (0.5, 0, 0)", "distance_to_the_next_valence_band_eV": 0.0}, "structure": {"cell": {"a": 5.018, "b": 9.771, "c": 9.727, "beta": 112.7}, "sites": [["C", "4e", 0.02, 0.0147, 0.2453], ["C", "4e", 0.2365, 0.1069, 0.2444], ["C", "4e", 0.3526, 0.736, 0.6175], ["C", "4e", 0.4124, 0.169, 0.374], ["H", "4e", 0.1539, 0.7331, 0.0262], ["H", "4e", 0.2304, 0.0844, 0.4909], ["H", "4e", 0.2658, 0.1271, 0.1421], ["H", "4e", 0.3217, 0.7334, 0.7222], ["H", "4e", 0.406, 0.6332, 0.5925], ["O", "4e", 0.0414, 0.0216, 0.6514], ["O", "4e", 0.3878, 0.1496, 0.5033], ["F", "4e", 0.1375, 0.0392, 0.8921]], "relaxed_in": "r²SCAN+rVV10", "starting_structure": "a measured one from the Crystallography Open Database"}, "ground_state": {"method": "r²SCAN+rVV10", "program": "dft", "energy_above_hull_meV_per_atom": 218, "magnetic_order": "none"}, "notes_on_the_results": {"notes": ["The remaining notes are on the crystal's structure and ground state.", "Its volume ends 8% smaller than in the measured structure from which it began. The calculation leaves out thermal and zero-point expansion."], "on_the_method": {"known_error": "We have no test on crystals of molecules or on bands as narrow as its electrons' and holes', whose masses depend strongly on the functional, and whose real carriers often hop as small polarons."}}, "run_times": {"this_property": ["r²SCAN+rVV10 single point with band energies, 6 runs (48 atoms, 24 k-points): from 7 s (bands at 1 k-point) to 36 s (bands at 268 k-points) on 16 vCPUs, summing to 2.5 min.", "BoltzTraP2, band interpolation and Boltzmann transport (48 atoms, 8 bands, 544 irreducible k-points): 4 s on 4 vCPUs (AMD EPYC).", "Together these used 39 vCPU-minutes."]}}